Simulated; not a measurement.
{"series": "On surfaces of ZnF₂, SiCl₄ hands one Cl to a metal atom, and leaves with one of the surface's halogen atoms", "what_changes": "the face or the site", "about": "These values are gathered from the members' own records, and the series may have further members that aren't given here. A pair of members is compared in the methods that have both. The methods disagree on it if two put it in opposite orders, each by more than any stated margin, and it's otherwise too close to tell if one is within that margin. Signs are counted likewise. A percentage is null where the mean size is within the margin. Agreement between methods doesn't show that they're right.", "quantities": [{"quantity": "the barrier from the lowest earlier minimum on the surface to the saddle, in eV", "methods_and_checks": ["A model of a step in thermal atomic layer etching. Materials and reagents are varied systematically, so this pair needn't be a known or workable etch. A star marks what is bound to the surface. Each gas is the one written molecule, though some would condense or form dimers, as those of Al and Ga do strongly. Plane-wave PAW DFT on slabs in the DFT code, with no zero-point terms. A learned potential proposed the structures, r²SCAN+rVV10 converged them, and any other method is a single point on those. This sort missed our check against the temperatures at which chlorosilanes begin to exchange Cl for F on fluoride powders, which tests only an order. Over 14 cases, the path's highest point over the free reagent in r²SCAN+rVV10 put 16 of 22 like pairs (73%) in the measured order, where the mark was 75% and chance gives 50%. No other reagent or sort of surface was tested. Si(CH₃)₄, which doesn't react, lay above SiCl₄ on 5 of the 5 fluorides that have both values, where the mark was 5 of 6. No single step's measured barrier was found. RPBE has no dispersion term, so can put a state that dispersion binds, as it does a large adsorbed molecule, far too high. The methods' agreement is therefore also counted without it. A search with twice the effort and another seed led DFT to a highest saddle or a product over 0.1 eV lower in 8 of 28 repeated cases (by up to 1.19 eV), and to another sort of outcome in 3. On bare oxides alone, it found a lower one in 4 of 7. "], "members": [{"member": "ZnF₂(110)", "note": "F* + SiCl₄ → Cl* + SiFCl₃. Si goes to a bridging F that isn't bonded to that Zn atom.", "r²SCAN+rVV10": 0.66, "HSE06-D3(BJ)": 0.65, "rev-vdW-DF2": 0.61, "RPBE": 0.67, "ωB97M-V": 0.6}, {"member": "ZnF₂(110) with one added ZnF₂ unit", "note": "F* + SiCl₄ → Cl* + SiFCl₃. Si goes to a bridging F of the same Zn atom. Another pose relaxed to a reacted state, so there may be an easier way. In r²SCAN+rVV10 this path's own products lie 0.1 eV above the saddle. Its own record lists a doubt.", "r²SCAN+rVV10": 0.17, "HSE06-D3(BJ)": 0.14, "rev-vdW-DF2": 0.11, "RPBE": 0.03, "ωB97M-V": 0.12}], "agreement": {"margin": 0.03, "all methods but RPBE": {"on_each_member's_sign": {"agree": 2, "disagree": 0}, "on_each_pair's_order": {"agree": 1, "disagree": 0}}, "all methods": {"on_each_member's_sign": {"agree": 1, "disagree": 0, "too_close_to_tell": 1}, "on_each_pair's_order": {"agree": 1, "disagree": 0}}, "HSE06-D3(BJ) against r²SCAN+rVV10": {"on_each_member's_sign": {"agree": 2, "disagree": 0}, "on_each_pair's_order": {"agree": 1, "disagree": 0}, "mean_difference": -0.02, "mean_absolute_difference_as_percent_of_the_mean_size": 4.8, "mean_absolute_difference_in_changes_between_members_as_percent_of_their_mean_size": 4.1}, "rev-vdW-DF2 against r²SCAN+rVV10": {"on_each_member's_sign": {"agree": 2, "disagree": 0}, "on_each_pair's_order": {"agree": 1, "disagree": 0}, "mean_difference": -0.055, "mean_absolute_difference_as_percent_of_the_mean_size": 13.3, "mean_absolute_difference_in_changes_between_members_as_percent_of_their_mean_size": 2.0}, "ωB97M-V against r²SCAN+rVV10": {"on_each_member's_sign": {"agree": 2, "disagree": 0}, "on_each_pair's_order": {"agree": 1, "disagree": 0}, "mean_difference": -0.055, "mean_absolute_difference_as_percent_of_the_mean_size": 13.3, "mean_absolute_difference_in_changes_between_members_as_percent_of_their_mean_size": 2.0}, "RPBE against r²SCAN+rVV10": {"on_each_member's_sign": {"agree": 1, "disagree": 0, "too_close_to_tell": 1}, "on_each_pair's_order": {"agree": 1, "disagree": 0}, "mean_difference": -0.065, "mean_absolute_difference_as_percent_of_the_mean_size": 18.1, "mean_absolute_difference_in_changes_between_members_as_percent_of_their_mean_size": 30.6}}}, {"quantity": "the saddle's energy from the gas, in eV", "methods_and_checks": ["A model of a step in thermal atomic layer etching. Materials and reagents are varied systematically, so this pair needn't be a known or workable etch. A star marks what is bound to the surface. Each gas is the one written molecule, though some would condense or form dimers, as those of Al and Ga do strongly. Plane-wave PAW DFT on slabs in the DFT code, with no zero-point terms. A learned potential proposed the structures, r²SCAN+rVV10 converged them, and any other method is a single point on those. This sort missed our check against the temperatures at which chlorosilanes begin to exchange Cl for F on fluoride powders, which tests only an order. Over 14 cases, the path's highest point over the free reagent in r²SCAN+rVV10 put 16 of 22 like pairs (73%) in the measured order, where the mark was 75% and chance gives 50%. No other reagent or sort of surface was tested. Si(CH₃)₄, which doesn't react, lay above SiCl₄ on 5 of the 5 fluorides that have both values, where the mark was 5 of 6. No single step's measured barrier was found. RPBE has no dispersion term, so can put a state that dispersion binds, as it does a large adsorbed molecule, far too high. The methods' agreement is therefore also counted without it. A search with twice the effort and another seed led DFT to a highest saddle or a product over 0.1 eV lower in 8 of 28 repeated cases (by up to 1.19 eV), and to another sort of outcome in 3. On bare oxides alone, it found a lower one in 4 of 7. "], "members": [{"member": "ZnF₂(110)", "note": "F* + SiCl₄ → Cl* + SiFCl₃. Si goes to a bridging F that isn't bonded to that Zn atom.", "r²SCAN+rVV10": -0.17, "HSE06-D3(BJ)": -0.11, "rev-vdW-DF2": 0.0, "RPBE": 1.04, "ωB97M-V": -0.16}, {"member": "ZnF₂(110) with one added ZnF₂ unit", "note": "F* + SiCl₄ → Cl* + SiFCl₃. Si goes to a bridging F of the same Zn atom. Another pose relaxed to a reacted state, so there may be an easier way. In r²SCAN+rVV10 this path's own products lie 0.1 eV above the saddle. Its own record lists a doubt.", "r²SCAN+rVV10": -0.64, "HSE06-D3(BJ)": -0.6, "rev-vdW-DF2": -0.48, "RPBE": 0.42, "ωB97M-V": -0.61}], "agreement": {"margin": 0.03, "all methods but RPBE": {"on_each_member's_sign": {"agree": 1, "disagree": 0, "too_close_to_tell": 1}, "on_each_pair's_order": {"agree": 1, "disagree": 0}}, "all methods": {"on_each_member's_sign": {"agree": 0, "disagree": 2}, "on_each_pair's_order": {"agree": 1, "disagree": 0}}, "HSE06-D3(BJ) against r²SCAN+rVV10": {"on_each_member's_sign": {"agree": 2, "disagree": 0}, "on_each_pair's_order": {"agree": 1, "disagree": 0}, "mean_difference": 0.05, "mean_absolute_difference_as_percent_of_the_mean_size": 12.3, "mean_absolute_difference_in_changes_between_members_as_percent_of_their_mean_size": 4.3}, "rev-vdW-DF2 against r²SCAN+rVV10": {"on_each_member's_sign": {"agree": 1, "disagree": 0, "too_close_to_tell": 1}, "on_each_pair's_order": {"agree": 1, "disagree": 0}, "mean_difference": 0.165, "mean_absolute_difference_as_percent_of_the_mean_size": 40.7, "mean_absolute_difference_in_changes_between_members_as_percent_of_their_mean_size": 2.1}, "ωB97M-V against r²SCAN+rVV10": {"on_each_member's_sign": {"agree": 2, "disagree": 0}, "on_each_pair's_order": {"agree": 1, "disagree": 0}, "mean_difference": 0.02, "mean_absolute_difference_as_percent_of_the_mean_size": 4.9, "mean_absolute_difference_in_changes_between_members_as_percent_of_their_mean_size": 4.3}, "RPBE against r²SCAN+rVV10": {"on_each_member's_sign": {"agree": 0, "disagree": 2}, "on_each_pair's_order": {"agree": 1, "disagree": 0}, "mean_difference": 1.14, "mean_absolute_difference_as_percent_of_the_mean_size": 280.2, "mean_absolute_difference_in_changes_between_members_as_percent_of_their_mean_size": 31.9}}}, {"quantity": "the adsorption energy, in eV", "methods_and_checks": ["A model of a step in thermal atomic layer etching. Materials and reagents are varied systematically, so this pair needn't be a known or workable etch. A star marks what is bound to the surface. Each gas is the one written molecule, though some would condense or form dimers, as those of Al and Ga do strongly. Plane-wave PAW DFT on slabs in the DFT code, with no zero-point terms. A learned potential proposed the structures, r²SCAN+rVV10 converged them, and any other method is a single point on those. This sort missed our check against the temperatures at which chlorosilanes begin to exchange Cl for F on fluoride powders, which tests only an order. Over 14 cases, the path's highest point over the free reagent in r²SCAN+rVV10 put 16 of 22 like pairs (73%) in the measured order, where the mark was 75% and chance gives 50%. No other reagent or sort of surface was tested. Si(CH₃)₄, which doesn't react, lay above SiCl₄ on 5 of the 5 fluorides that have both values, where the mark was 5 of 6. No single step's measured barrier was found. RPBE has no dispersion term, so can put a state that dispersion binds, as it does a large adsorbed molecule, far too high. The methods' agreement is therefore also counted without it. A search with twice the effort and another seed led DFT to a highest saddle or a product over 0.1 eV lower in 8 of 28 repeated cases (by up to 1.19 eV), and to another sort of outcome in 3. On bare oxides alone, it found a lower one in 4 of 7. "], "members": [{"member": "ZnF₂(110)", "note": "F* + SiCl₄ → Cl* + SiFCl₃.", "r²SCAN+rVV10": -0.83, "HSE06-D3(BJ)": -0.76, "rev-vdW-DF2": -0.61, "RPBE": 0.37, "ωB97M-V": -0.76}, {"member": "ZnF₂(110) with one added ZnF₂ unit", "note": "F* + SiCl₄ → Cl* + SiFCl₃. Its own record lists a doubt.", "r²SCAN+rVV10": -0.81, "HSE06-D3(BJ)": -0.74, "rev-vdW-DF2": -0.59, "RPBE": 0.39, "ωB97M-V": -0.73}], "agreement": {"margin": 0.03, "all methods but RPBE": {"on_each_member's_sign": {"agree": 2, "disagree": 0}, "on_each_pair's_order": {"agree": 0, "disagree": 0, "too_close_to_tell": 1}}, "all methods": {"on_each_member's_sign": {"agree": 0, "disagree": 2}, "on_each_pair's_order": {"agree": 0, "disagree": 0, "too_close_to_tell": 1}}, "HSE06-D3(BJ) against r²SCAN+rVV10": {"on_each_member's_sign": {"agree": 2, "disagree": 0}, "on_each_pair's_order": {"agree": 0, "disagree": 0, "too_close_to_tell": 1}, "mean_difference": 0.07, "mean_absolute_difference_as_percent_of_the_mean_size": 8.5, "mean_absolute_difference_in_changes_between_members_as_percent_of_their_mean_size": null}, "rev-vdW-DF2 against r²SCAN+rVV10": {"on_each_member's_sign": {"agree": 2, "disagree": 0}, "on_each_pair's_order": {"agree": 0, "disagree": 0, "too_close_to_tell": 1}, "mean_difference": 0.22, "mean_absolute_difference_as_percent_of_the_mean_size": 26.8, "mean_absolute_difference_in_changes_between_members_as_percent_of_their_mean_size": null}, "ωB97M-V against r²SCAN+rVV10": {"on_each_member's_sign": {"agree": 2, "disagree": 0}, "on_each_pair's_order": {"agree": 0, "disagree": 0, "too_close_to_tell": 1}, "mean_difference": 0.075, "mean_absolute_difference_as_percent_of_the_mean_size": 9.1, "mean_absolute_difference_in_changes_between_members_as_percent_of_their_mean_size": null}, "RPBE against r²SCAN+rVV10": {"on_each_member's_sign": {"agree": 0, "disagree": 2}, "on_each_pair's_order": {"agree": 0, "disagree": 0, "too_close_to_tell": 1}, "mean_difference": 1.2, "mean_absolute_difference_as_percent_of_the_mean_size": 146.3, "mean_absolute_difference_in_changes_between_members_as_percent_of_their_mean_size": null}}}, {"quantity": "the reaction energy, in eV", "methods_and_checks": ["A model of a step in thermal atomic layer etching. Materials and reagents are varied systematically, so this pair needn't be a known or workable etch. A star marks what is bound to the surface. Each gas is the one written molecule, though some would condense or form dimers, as those of Al and Ga do strongly. Plane-wave PAW DFT on slabs in the DFT code, with no zero-point terms. A learned potential proposed the structures, r²SCAN+rVV10 converged them, and any other method is a single point on those. This sort missed our check against the temperatures at which chlorosilanes begin to exchange Cl for F on fluoride powders, which tests only an order. Over 14 cases, the path's highest point over the free reagent in r²SCAN+rVV10 put 16 of 22 like pairs (73%) in the measured order, where the mark was 75% and chance gives 50%. No other reagent or sort of surface was tested. Si(CH₃)₄, which doesn't react, lay above SiCl₄ on 5 of the 5 fluorides that have both values, where the mark was 5 of 6. No single step's measured barrier was found. RPBE has no dispersion term, so can put a state that dispersion binds, as it does a large adsorbed molecule, far too high. The methods' agreement is therefore also counted without it. A search with twice the effort and another seed led DFT to a highest saddle or a product over 0.1 eV lower in 8 of 28 repeated cases (by up to 1.19 eV), and to another sort of outcome in 3. On bare oxides alone, it found a lower one in 4 of 7. "], "members": [{"member": "ZnF₂(110)", "note": "F* + SiCl₄ → Cl* + SiFCl₃.", "r²SCAN+rVV10": -0.8, "HSE06-D3(BJ)": -0.73, "rev-vdW-DF2": -0.77, "RPBE": -0.54, "ωB97M-V": -0.81}, {"member": "ZnF₂(110) with one added ZnF₂ unit", "note": "F* + SiCl₄ → Cl* + SiFCl₃. The surface after is in the lowest form that was found with the ligand on that atom, and not the path's own. r²SCAN+rVV10 chose that product, and in RPBE the path's own is lower. Its own record lists a doubt.", "r²SCAN+rVV10": -0.95, "rev-vdW-DF2": -0.91, "RPBE": -0.79, "HSE06-D3(BJ)": -0.96, "ωB97M-V": -0.95}], "agreement": {"margin": 0.03, "all methods but RPBE": {"on_each_member's_sign": {"agree": 2, "disagree": 0}, "on_each_pair's_order": {"agree": 1, "disagree": 0}}, "all methods": {"on_each_member's_sign": {"agree": 2, "disagree": 0}, "on_each_pair's_order": {"agree": 1, "disagree": 0}}, "HSE06-D3(BJ) against r²SCAN+rVV10": {"on_each_member's_sign": {"agree": 2, "disagree": 0}, "on_each_pair's_order": {"agree": 1, "disagree": 0}, "mean_difference": 0.03, "mean_absolute_difference_as_percent_of_the_mean_size": 4.6, "mean_absolute_difference_in_changes_between_members_as_percent_of_their_mean_size": 53.3}, "rev-vdW-DF2 against r²SCAN+rVV10": {"on_each_member's_sign": {"agree": 2, "disagree": 0}, "on_each_pair's_order": {"agree": 1, "disagree": 0}, "mean_difference": 0.035, "mean_absolute_difference_as_percent_of_the_mean_size": 4.0, "mean_absolute_difference_in_changes_between_members_as_percent_of_their_mean_size": 6.7}, "ωB97M-V against r²SCAN+rVV10": {"on_each_member's_sign": {"agree": 2, "disagree": 0}, "on_each_pair's_order": {"agree": 1, "disagree": 0}, "mean_difference": -0.005, "mean_absolute_difference_as_percent_of_the_mean_size": 0.6, "mean_absolute_difference_in_changes_between_members_as_percent_of_their_mean_size": 6.7}, "RPBE against r²SCAN+rVV10": {"on_each_member's_sign": {"agree": 2, "disagree": 0}, "on_each_pair's_order": {"agree": 1, "disagree": 0}, "mean_difference": 0.21, "mean_absolute_difference_as_percent_of_the_mean_size": 24.0, "mean_absolute_difference_in_changes_between_members_as_percent_of_their_mean_size": 66.7}}}]}